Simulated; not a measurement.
{"film": "amorphous Ga₂O₃", "defect": "one added H", "method": "Plane-wave PAW DFT in VASP 6.6.1, with the potentials In_d, Ga_d_GW, Zn, O and H, at 450 eV, in a periodic amorphous cell of about 72 metal atoms, made self-consistent at the one k-point (¼, ¼, ¼). Each run begins with a rough one in PBEsol, which in a charged cell gives a BRMIX warning, as it starts from neutral atoms. Every run is a single point at a structure that r²SCAN relaxed in our DFT code, in a cell that a learned potential had quenched. A defect's structure is a minimum from a search about one site. It needn't be the lowest there, nor its charge the stable one. The cell has one defect for about 100 O, and a uniform background cancels any charge. Its O are matched to the perfect film's by the least movement, which also names any vacant site, and a distance from the defect is from the nearest of that site and its H. r²SCAN and LAK are meta-GGAs, and HSE06 is a screened hybrid. A quadrupole coupling, as NMR sees it, is C_Q = eQV_zz/h, where V_zz is the largest principal value in size of the electric field gradient at the nucleus, with the atoms at rest and no spin. η is that tensor's asymmetry, from 0 to 1, and near 1 the sign of C_Q means little. Q is 2.85783 for ²H, −25.58 for ¹⁷O, 772 for ¹¹⁵In, 107 for ⁷¹Ga and 122 for ⁶⁷Zn, in mb (Pyykkö, Mol. Phys. 116, 1328, 2018), the last good to 8%. The cores are frozen, so their polarisation is left out. The atoms described are any H, any hydroxyl's O, the nearest metal to any H on metal and, where electrons are trapped, the nearby metal or pair of metals whose spheres gain most s electrons in r²SCAN. Beside an H, those must also match the metals that hold the electrons in our DFT code. If that leaves no O or no metal, the most changed one is added, which is that within 4 Å whose 1s level the defect moves most, up or down. In, Ga and Zn count as bonded to O within 2.65, 2.35 and 2.5 Å, and to H within 2.45, 2.2 and 2.25, and H to O within 1.3.", "film's_making": "The film is modelled by 8 cubic, periodic and stoichiometric cells of 180 atoms, with no surface and no hydrogen of their own. A learned potential cooled each from a melt, at 10 K/ps from 1,900 to 700 K, at no pressure. r²SCAN relaxed the cells to zero pressure, though a cube keeps a shear stress of about 1 GPa, and aged them: it put a vacancy (neutral, and +2) or a proton at each O, or a hydride beside each metal atom, relaxed, undid that and relaxed again, and kept any form that was over 0.04 eV lower with no O–O or metal–metal bond. A wider search can still find lower ones. A sputtered or ALD film isn't made so, and its structure may differ.", "known_errors": "Against PySCF's r²SCAN with all electrons in 11 small molecules, the gradients at In, Ga and Zn were on average 10 to 12% too small with the usual potentials, and 2 to 4% with semicore ones, which free the next s and p shells. With either they were about 4% too small at O, and 3% too large at H. In four cells of amorphous InGaZnO₄, semicore potentials raised In's by 10%, Ga's by 9% and Zn's by 4%. No value here is corrected for that. In five defects' cells with the usual potentials, a cutoff of 600 eV or four k-points moved an element's in r²SCAN by under 1% on average. No larger cell was tried, and no second code has repeated a film.", "lab_check": "Against seven measured couplings of Zn, Ga and O in crystalline oxides and hydroxides, r²SCAN's median miss was 20%, which misses our bar of 15%, LAK's 20% and HSE06's 18%. r²SCAN's were 20 to 26% too small at three Ga, 43% at the one Zn, and up to 17% too large at three O. With semicore potentials, which we tried afterwards, its median miss was 18%. We found none at In or H, or in a film.", "series": "Quadrupole couplings: added H atoms in amorphous Ga₂O₃", "cell": {"name": "cell 3, site 144", "atoms_with_no_defect": "Ga72 O108", "side_Å": 12.74, "film's_density_g/cm³": 5.26}, "charge": "−1", "hydrogen_is": "H on metal", "atoms_within_4_Å_of_the_defect_or_described_below,_by_their_numbers_in_this_cell,_xyz_in_Å": "H 180: 0.00 0.00 0.00; Ga 25: -0.60 0.65 -1.30; O 144: 2.23 0.27 0.32; Ga 58: 1.18 0.93 1.71; O 97: -0.63 0.67 2.23; O 160: -2.09 -0.56 -1.23; Ga 62: -1.54 -2.03 -0.26; O 72: -1.17 2.29 -0.52; O 89: 0.27 -2.60 -0.40; O 126: 1.10 0.97 -2.26; Ga 10: -1.72 1.78 1.19; Ga 18: 2.67 0.21 -1.54; O 111: -2.24 -1.83 1.47; O 113: 0.95 2.87 1.19; O 133: -1.40 1.09 -3.02; O 125: -3.33 0.93 0.81; O 154: 2.15 -0.62 2.83; Ga 41: 3.41 -0.99 1.15; O 145: 0.30 -2.78 2.53; Ga 44: 1.05 -3.52 1.00; Ga 20: 1.09 3.70 -0.47", "about_this_form": ["This form came from a search for H on metal, which usually isn't the lowest at this charge: in r²SCAN a hydroxyl beside a metal–metal bond is often lower.", "The film doesn't go back once this defect is undone, so its changes include a lasting rearrangement."], "nuclei": [{"nucleus": "²H of atom 180", "is": "an H on metal", "neighbours_(and_how_many_O_each_metal_has)": "Ga at 1.57 Å (4 O); nearest O at 2.27 and 2.41 Å", "C_Q_MHz": {"r²SCAN": 0.071, "LAK": 0.073, "HSE06": 0.072}, "η": {"r²SCAN": 0.18, "LAK": 0.18, "HSE06": 0.18}}, {"nucleus": "¹⁷O of atom 126", "is": "the most changed O within 4 Å", "neighbours_(and_how_many_O_each_metal_has)": "Ga at 1.86 Å (4 O), Ga at 1.89 Å (5 O), Ga at 1.98 Å (4 O)", "from_the_defect_Å": 2.69, "in_the_perfect_film": "Ga at 1.85 Å (4 O), Ga at 1.88 Å (4 O), Ga at 1.95 Å (5 O)", "moved_from_there_Å": 0.07, "in_the_perfect_film_in_r²SCAN": {"C_Q_MHz": 6.07, "η": 0.27}, "C_Q_MHz": {"r²SCAN": 4.87, "LAK": 4.54, "HSE06": 5.06}, "η": {"r²SCAN": 0.67, "LAK": 0.67, "HSE06": 0.69}}, {"nucleus": "⁷¹Ga of atom 25", "is": "the nearest metal to an H on metal", "neighbours": "O at 1.90, 1.92, 1.95 and 1.98 Å; H at 1.57 Å; nearest metal Ga at 2.83 Å", "from_the_defect_Å": 1.57, "in_the_perfect_film": "O at 1.76, 1.81, 1.85 and 1.91 Å; nearest metal Ga at 2.97 Å", "moved_from_there_Å": 0.38, "in_the_perfect_film_in_r²SCAN": {"C_Q_MHz": 20.2, "η": 0.88}, "C_Q_MHz": {"r²SCAN": -25.7, "LAK": -25.8, "HSE06": -26.5}, "η": {"r²SCAN": 0.72, "LAK": 0.71, "HSE06": 0.72}}], "other_atoms_within_4_Å": {"columns": "the atom (and its neighbours), its distance from the defect in Å, C_Q in MHz in the perfect film in r²SCAN, the same here in r²SCAN, LAK and HSE06, and η here in r²SCAN", "rows": ["O 144 (Ga3) 2.27 5.57 5.81 5.51 6.03 0.79", "Ga 58 (5 O) 2.28 15.5 -15.9 -16.3 -16.6 0.73", "O 97 (Ga3) 2.41 6.48 6.38 6.11 6.52 0.20", "O 160 (Ga3, was Ga2) 2.49 -5.66 5.27 5.00 5.40 0.98", "Ga 62 (4 O) 2.56 23.8 -7.3 -7.3 -7.5 0.32", "O 72 (Ga3, was Ga4) 2.62 2.34 4.59 4.37 4.75 0.64", "O 89 (Ga3) 2.64 4.84 5.28 5.00 5.42 0.56", "Ga 10 (4 O) 2.75 12.7 13.4 13.4 13.7 0.51", "Ga 18 (5 O) 3.09 13.8 14.1 14.1 14.5 0.77", "O 111 (Ga3) 3.24 6.44 6.53 6.10 6.73 0.10", "O 113 (Ga3) 3.25 3.48 4.85 4.69 4.95 0.60", "O 133 (Ga4, was Ga3) 3.51 4.93 -3.19 -3.00 -3.30 0.95", "O 125 (Ga3) 3.55 6.14 6.42 6.13 6.55 0.09", "O 154 (Ga4) 3.60 -3.10 -3.05 -2.92 -3.15 0.92", "Ga 41 (5 O) 3.73 -16.1 -17.5 -17.7 -17.9 0.48", "O 145 (Ga3) 3.77 5.19 5.58 5.16 5.84 0.23", "Ga 44 (5 O) 3.81 -20.3 -18.4 -18.5 -19.1 0.41", "Ga 20 (4 O, was 5 O) 3.89 -16.9 -17.0 -17.1 -17.8 0.31"]}, "run_times": ["r²SCAN ground state, with core levels and field gradients, in VASP, 2 runs (180 to 181 atoms): 475 to 485 s each on 16 vCPUs (Intel Xeon).", "LAK ground state, with core levels and field gradients, in VASP (181 atoms): 773 s on 16 vCPUs (AMD EPYC).", "HSE06 ground state, with core levels and field gradients, in VASP (181 atoms): 3,508 s on 16 vCPUs (AMD EPYC)."]}